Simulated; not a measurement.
{"formula": "BiSbF8", "space_group": "P2_1/m", "property": "relaxed structure and formation energy", "method": {"name": "r²SCAN+rVV10", "program": "dft", "known_error": "On layered crystals in our tests, it missed measured formation enthalpies by 0.08 eV per atom and volumes by 1.9% on average; but in 131 F-rich crystals, r²SCAN+rVV10, mostly without a U, made every volume smaller than the measured one, by 6% on average. Its competing phases and elements may have used one too. Put on one zero, their energies agreed within 0.13 meV per atom in nine of ten, but about one magnetic run in fifty ended in another state."}, "notes": ["The values with spin–orbit coupling rest on a further run, with no atom moved. All the others leave it out. In our tests on four compounds of Pb, formation energies lay 0.12 eV per atom below measured enthalpies on average without the coupling, and 0.03 below with it.", "The hull is built from a list of measured and predicted phases of these elements, in the same method. Most of those were relaxed by a learned potential and then loosely by DFT, which in a few left the potential's cell as it was.", "Without spin–orbit coupling, which lowers free atoms of Tl, Pb, Bi and Po, the cohesive energy is too high.", "A label such as F1 counts that element's sites, in the structure's order.", "The formation energy is relative to rhombohedral Bi, rhombohedral Sb and F₂ molecules.", "Without spin–orbit coupling, the gap in r²SCAN+rVV10 of a compound of Pb, Bi or Po can be far wider than the real one, as it is in PbTe and Bi₂Te₃.", "With spin–orbit coupling a gap in r²SCAN+rVV10 is usually too narrow, so it needn't be nearer the real one than the gap without."], "values": {"formation_energy_eV_per_atom": -2.558, "energy_above_hull_meV_per_atom": 0, "cohesive_energy_eV_per_atom": 3.8, "band_gap_eV": 4.26, "gap_is_direct": false, "least_direct_gap_eV": 4.35, "density_g_per_cm3": 5.61, "volume_Å3_per_atom": 14.3, "magnetic_order": "none", "formation_energy_with_spin_orbit_eV_per_atom": -2.494, "band_gap_with_spin_orbit_eV": 4.05, "least_direct_gap_with_spin_orbit_eV": 4.14, "dimensions_of_bonding": 2, "is_polar": false, "nearest_neighbours_Å": {"Sb–F": 1.86, "Bi–F": 2.21}, "neighbours": {"Bi": "9 F at 2.21 to 2.71 Å", "Sb": "6 F at 1.86 to 1.93 Å [SbF₆ octahedron, angles 85 to 95°]", "F1": "1 Sb at 1.86 Å", "F2, F3, F4 and F6": "1 Sb at 1.89 to 1.93 Å and 1 Bi at 2.46 to 2.71 Å (Sb–F–Bi 127 to 170°)", "F5": "2 Bi at 2.21 and 2.31 Å (111° apart)"}, "shortest_distances_of_other_pairs_Å": {"Bi–Bi": 3.71}, "lowest_mixture_of_other_formulas": [{"formula": "SbF5", "space_group": "I4/m", "share_of_atoms": 0.6, "formation_energy_eV_per_atom": -2.438, "structure_is_by_analogy": true}, {"formula": "BiF3", "space_group": "Pnma", "share_of_atoms": 0.4, "formation_energy_eV_per_atom": -2.671, "structure_is_from": "the Materials Project"}], "energy_above_that_mixture_meV_per_atom": -27}, "structure": {"cell": {"a": 6.265, "b": 6.631, "c": 7.128, "beta": 105.08}, "sites": [["Bi", "2e", 0.0764, 0.25, 0.4198], ["Sb", "2e", 0.6901, 0.25, 0.8118], ["F", "2e", 0.446, 0.25, 0.9137], ["F", "2e", 0.506, 0.25, 0.5545], ["F", "2e", 0.8831, 0.25, 0.068], ["F", "2e", 0.9546, 0.25, 0.7208], ["F", "4f", 0.1954, 0.5309, 0.6088], ["F", "4f", 0.2868, 0.0341, 0.1986]], "relaxed_in": "r²SCAN+rVV10", "before_relaxation": {"source": "a guess, made by putting other elements into another crystal's structure, and relaxing or resizing it with learned potentials", "space_group": "P-1", "cell": {"a": 6.177, "b": 6.71, "c": 7.149, "alpha": 90.16, "beta": 103.35, "gamma": 90.04}, "sites": [["Bi", "2i", 0.0784, 0.25, 0.4229], ["Sb", "2i", 0.3099, 0.7479, 0.1844], ["F", "2i", 0.0378, 0.7511, 0.2758], ["F", "2i", 0.1228, 0.7484, 0.9308], ["F", "2i", 0.195, 0.5334, 0.6043], ["F", "2i", 0.1955, 0.9663, 0.6049], ["F", "2i", 0.2819, 0.4663, 0.1974], ["F", "2i", 0.2904, 0.0302, 0.1966], ["F", "2i", 0.4384, 0.2589, 0.917], ["F", "2i", 0.4903, 0.7471, 0.4399]]}}, "notes_on_the_results": {"notes": ["DFT reaches this structure both by itself and after a learned potential has taken the relaxation's first steps. No distortion of lower symmetry was looked for, except any that an order of spins or orbitals brings, so the crystal may be unstable against one.", "The crystal's relaxation began in space group P-1 with 20 atoms in the primitive cell, and ended within 0.03 Å of the higher symmetry of space group P2_1/m.", "Through its 9 F, Bi shares edges with 2 Bi, and corners with 5 Sb. Through its 6 F, Sb shares corners with 5 Bi.", "The strongest bonds, judged by their lengths, form layers, and the shortest contact between those is Bi–F at 2.61 Å.", "An estimate puts this formula's other structure higher. It rests on a stored DFT result in the DFT code's r²SCAN+D4, shifted by a fit to the scale of the DFT code's r²SCAN+rVV10. Only the shift depends on a structure that a learned potential relaxed.", "No moments survive from a start with parallel spins.", "The band gap is indirect, from Γ to the zone-boundary point k = (0, 0, 0.5). The least direct gap lies at the zone-boundary point k = (0, 0, 0.5). Here k is in the reciprocal axes of the conventional cell."]}, "run_times": {"relaxation_and_ground_state": ["The learned potential PET-MAD, first guess at the structure, which DFT may not use (20 atoms): 15 s on 4 vCPUs (Intel Xeon).", "r²SCAN+rVV10 single point, 2 runs (20 atoms, 36 k-points, spin-polarised): 10 to 11 s each on 16 vCPUs (AMD EPYC).", "r²SCAN+rVV10 single point (20 atoms, 24 k-points): 10 s on 4 vCPUs (AMD EPYC).", "r²SCAN+rVV10 relaxation, 4 runs (20 atoms): from 8 s (24 k-points, 5 steps) to 50 s (36 k-points, 9 steps) on 16 vCPUs, summing to 81 s.", "r²SCAN+rVV10 single point with band energies, 2 runs (20 atoms, 36 k-points): 11 s (bands at 101 k-points) and 11 s (bands at 37 k-points) on 16 vCPUs (AMD EPYC).", "r²SCAN+rVV10+SOC single point with band energies, 2 runs (20 atoms, 24 k-points): 17 s (bands at 12 k-points) and 19 s (with a search for the band edges over many further k-points) on 16 vCPUs (AMD EPYC).", "Together these used 44 vCPU-minutes."]}}